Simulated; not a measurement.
{"series": "The 180° wall on (100), in PbTiO₃, a bulk crystal with a and b held at SrTiO₃'s measured lattice constant (doi:10.1007/s002690000103) and c relaxed, as in an epitaxial film, with Nb in place of Ti, with a charge of +1, at (0.5, 0.5, 0.5) of the non-polar parent's cell", "what_changes": "the cell's width", "about": "These values are gathered from the members' own records, and the series may have further members that aren't given here. A pair of members is compared in the methods that have both. The methods disagree on it if two put it in opposite orders, each by more than any stated margin, and it's otherwise too close to tell if one is within that margin. Signs are counted likewise. A percentage is null where the mean size is within the margin. Agreement between methods doesn't show that they're right.", "quantities": [{"quantity": "the defect's binding energy to the wall, in eV", "methods_and_checks": ["Plane-wave PAW DFT at 0 K in the DFT code. The structures are r²SCAN+rVV10's, and the other methods are single points on those. No measured binding energy was found. In cells of 1.5 to 2.25 times the area, those of 54 cases in wurtzites changed on average by 7% of their mean size (one more took another form), three in PbTiO₃ by 27% and nine in HfO₂ by 23%."], "members": [{"member": "one defect to 65 Å²", "r²SCAN+rVV10": 0.028, "r²SCAN": 0.028, "PBEsol": 0.026, "LDA": 0.027, "HSE06": 0.032}, {"member": "one defect to 145 Å²", "r²SCAN+rVV10": 0.034, "r²SCAN": 0.034, "PBEsol": 0.031, "LDA": 0.031, "HSE06": 0.037}], "agreement": {"margin": 0.02, "all methods": {"on_each_member's_sign": {"agree": 2, "disagree": 0}, "on_each_pair's_order": {"agree": 0, "disagree": 0, "too_close_to_tell": 1}}, "r²SCAN against r²SCAN+rVV10": {"on_each_member's_sign": {"agree": 2, "disagree": 0}, "on_each_pair's_order": {"agree": 0, "disagree": 0, "too_close_to_tell": 1}, "mean_difference": 0.0, "mean_absolute_difference_as_percent_of_the_mean_size": 0.0, "mean_absolute_difference_in_changes_between_members_as_percent_of_their_mean_size": null}, "PBEsol against r²SCAN+rVV10": {"on_each_member's_sign": {"agree": 2, "disagree": 0}, "on_each_pair's_order": {"agree": 0, "disagree": 0, "too_close_to_tell": 1}, "mean_difference": -0.0025, "mean_absolute_difference_as_percent_of_the_mean_size": 8.1, "mean_absolute_difference_in_changes_between_members_as_percent_of_their_mean_size": null}, "LDA against r²SCAN+rVV10": {"on_each_member's_sign": {"agree": 2, "disagree": 0}, "on_each_pair's_order": {"agree": 0, "disagree": 0, "too_close_to_tell": 1}, "mean_difference": -0.002, "mean_absolute_difference_as_percent_of_the_mean_size": 6.5, "mean_absolute_difference_in_changes_between_members_as_percent_of_their_mean_size": null}, "HSE06 against r²SCAN+rVV10": {"on_each_member's_sign": {"agree": 2, "disagree": 0}, "on_each_pair's_order": {"agree": 0, "disagree": 0, "too_close_to_tell": 1}, "mean_difference": 0.0035, "mean_absolute_difference_as_percent_of_the_mean_size": 11.3, "mean_absolute_difference_in_changes_between_members_as_percent_of_their_mean_size": null}}}, {"quantity": "the barrier of the step through the defect, as the mean of its two directions, less the clean wall's, in eV", "methods_and_checks": ["Plane-wave PAW DFT at 0 K in the DFT code. The structures are r²SCAN+rVV10's, and the other methods are single points on those. These barriers are for a periodic cell, and none has been checked against a measurement. In AlN eight defects' effects on one changed by 100% of their mean size, on average, in a cell of twice the area. The wall was held flat, so that all the rows of atoms in one plane reverse together. A wall that moves row by row meets lower barriers."], "members": [{"member": "one defect to 65 Å²", "r²SCAN+rVV10": -0.002, "r²SCAN": -0.001, "PBEsol": -0.009, "LDA": -0.013, "HSE06": 0.008}, {"member": "one defect to 145 Å²", "r²SCAN+rVV10": -0.02, "r²SCAN": -0.023, "PBEsol": -0.037, "LDA": -0.059, "HSE06": -0.033}], "agreement": {"margin": 0.02, "all methods": {"on_each_member's_sign": {"agree": 0, "disagree": 0, "too_close_to_tell": 2}, "on_each_pair's_order": {"agree": 0, "disagree": 0, "too_close_to_tell": 1}}, "r²SCAN against r²SCAN+rVV10": {"on_each_member's_sign": {"agree": 0, "disagree": 0, "too_close_to_tell": 2}, "on_each_pair's_order": {"agree": 0, "disagree": 0, "too_close_to_tell": 1}, "mean_difference": -0.001, "mean_absolute_difference_as_percent_of_the_mean_size": null, "mean_absolute_difference_in_changes_between_members_as_percent_of_their_mean_size": null}, "PBEsol against r²SCAN+rVV10": {"on_each_member's_sign": {"agree": 0, "disagree": 0, "too_close_to_tell": 2}, "on_each_pair's_order": {"agree": 0, "disagree": 0, "too_close_to_tell": 1}, "mean_difference": -0.012, "mean_absolute_difference_as_percent_of_the_mean_size": null, "mean_absolute_difference_in_changes_between_members_as_percent_of_their_mean_size": null}, "LDA against r²SCAN+rVV10": {"on_each_member's_sign": {"agree": 0, "disagree": 0, "too_close_to_tell": 2}, "on_each_pair's_order": {"agree": 0, "disagree": 0, "too_close_to_tell": 1}, "mean_difference": -0.025, "mean_absolute_difference_as_percent_of_the_mean_size": null, "mean_absolute_difference_in_changes_between_members_as_percent_of_their_mean_size": null}, "HSE06 against r²SCAN+rVV10": {"on_each_member's_sign": {"agree": 0, "disagree": 0, "too_close_to_tell": 2}, "on_each_pair's_order": {"agree": 0, "disagree": 0, "too_close_to_tell": 1}, "mean_difference": -0.0015, "mean_absolute_difference_as_percent_of_the_mean_size": null, "mean_absolute_difference_in_changes_between_members_as_percent_of_their_mean_size": null}}}, {"quantity": "the highest climb to pass the defect, in the harder direction, less the clean wall's barrier, in eV", "methods_and_checks": ["Plane-wave PAW DFT at 0 K in the DFT code. The structures are r²SCAN+rVV10's, and the other methods are single points on those. These barriers are for a periodic cell, and none has been checked against a measurement. In AlN eight defects' effects on one changed by 100% of their mean size, on average, in a cell of twice the area. The wall was held flat, so that all the rows of atoms in one plane reverse together. A wall that moves row by row meets lower barriers."], "members": [{"member": "one defect to 65 Å²", "r²SCAN+rVV10": 0.029, "r²SCAN": 0.029, "PBEsol": 0.027, "LDA": 0.029, "HSE06": 0.033}, {"member": "one defect to 145 Å²", "r²SCAN+rVV10": 0.034, "r²SCAN": 0.034, "PBEsol": 0.031, "LDA": 0.032, "HSE06": 0.037}], "agreement": {"margin": 0.02, "all methods": {"on_each_member's_sign": {"agree": 2, "disagree": 0}, "on_each_pair's_order": {"agree": 0, "disagree": 0, "too_close_to_tell": 1}}, "r²SCAN against r²SCAN+rVV10": {"on_each_member's_sign": {"agree": 2, "disagree": 0}, "on_each_pair's_order": {"agree": 0, "disagree": 0, "too_close_to_tell": 1}, "mean_difference": 0.0, "mean_absolute_difference_as_percent_of_the_mean_size": 0.0, "mean_absolute_difference_in_changes_between_members_as_percent_of_their_mean_size": null}, "PBEsol against r²SCAN+rVV10": {"on_each_member's_sign": {"agree": 2, "disagree": 0}, "on_each_pair's_order": {"agree": 0, "disagree": 0, "too_close_to_tell": 1}, "mean_difference": -0.0025, "mean_absolute_difference_as_percent_of_the_mean_size": 7.9, "mean_absolute_difference_in_changes_between_members_as_percent_of_their_mean_size": null}, "LDA against r²SCAN+rVV10": {"on_each_member's_sign": {"agree": 2, "disagree": 0}, "on_each_pair's_order": {"agree": 0, "disagree": 0, "too_close_to_tell": 1}, "mean_difference": -0.001, "mean_absolute_difference_as_percent_of_the_mean_size": 3.2, "mean_absolute_difference_in_changes_between_members_as_percent_of_their_mean_size": null}, "HSE06 against r²SCAN+rVV10": {"on_each_member's_sign": {"agree": 2, "disagree": 0}, "on_each_pair's_order": {"agree": 0, "disagree": 0, "too_close_to_tell": 1}, "mean_difference": 0.0035, "mean_absolute_difference_as_percent_of_the_mean_size": 11.1, "mean_absolute_difference_in_changes_between_members_as_percent_of_their_mean_size": null}}}]}